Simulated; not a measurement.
{"formula": "Ba2SrO3", "space_group": "Immm", "property": "quasiparticle band gap", "method": {"name": "G₀W₀ from r²SCAN, without phonons or spin–orbit coupling, but for the values that name the coupling", "program": "dft", "known_error": "In our tests on 25 oxides such as SnO₂, CaO and LaAlO₃, G₀W₀ from r²SCAN missed 12 measured band gaps by 0.4 eV on average, either way, and lay 0.3 above 13 edges of absorption."}, "notes": ["For the gap with spin–orbit coupling, each band edge is moved as the coupling moves it in r²SCAN.", "Excitons absorb light below this gap: by some tens of meV in a covalent semiconductor, by up to several tenths of an eV in an oxide, and by 1 to 4 eV where molecular ions or separate groups, such as NO₂⁻ or VO₄³⁻, hold them.", "The DFT code gives the quasiparticle levels, and our own scripts extrapolate them in plane waves and k-points and interpolate them onto a denser mesh of k-points.", "Coordinates of k are in the reciprocal axes of the conventional cell."], "caution": "Some of these results are doubtful; see the notes after them.", "structure": {"cell": {"a": 3.813, "b": 5.417, "c": 11.556}, "sites": [["Ba", "4i", 0, 0, 0.3346], ["Sr", "2a", 0, 0, 0], ["O", "2d", 0.5, 0, 0.5], ["O", "4j", 0.5, 0, 0.154]], "relaxed_in": "r²SCAN", "starting_structure": "a calculated one from the Alexandria database"}, "values": {"band_gap_eV": 4.14, "gap_type": "direct, or nearly so", "valence_top_at": "zone-boundary point k = (0, 0, 1)", "conduction_bottom_at": "zone-boundary point k = (0, 0, 1)", "least_direct_gap_eV": 4.14, "numerical_error_eV": 0.11, "quasiparticle_weight_at_valence_top": 0.76, "quasiparticle_weight_at_conduction_bottom": 0.84, "gap_between_the_same_states_in_r²SCAN_eV": 2.58, "gap_between_the_same_states_with_bare_exchange_eV": 11.4, "band_gap_with_spin_orbit_eV": 4.12, "least_direct_gap_with_spin_orbit_eV": 4.12}, "ground_state": {"method": "r²SCAN", "program": "dft", "energy_above_hull_meV_per_atom": 21, "band_gap_eV": 2.58, "magnetic_order": "none"}, "notes_on_the_results": {"notes": ["Other k-points, in another valley or along a flat band, lie so near an edge in energy that whether the gap is direct is too close to tell. Taken at face value, the valence band is 0.05 eV lower at Γ than at the zone-boundary point k = (0, 0, 1).", "On 72 k-points, with the screening and the empty bands cut off at 100 eV, G₀W₀'s gap is an unconverged 3.50 eV. Extrapolating the mesh, from 48 and 72 points, changes that by +0.01 eV. Extrapolating the basis, by runs with harder PAW files and cutoffs of up to 260 eV on a coarser mesh, and by a remainder that is fitted to higher cutoffs in small cells, changes it by +0.63 eV. The numerical error is about ±0.11 eV, mostly from the basis."]}, "run_times": {"this_property": ["G₀W₀@r²SCAN quasiparticle energies with their ground state, 6 runs (6 atoms): from 8 s (8 k-points, 295 bands, 100 eV screening cutoff) to 41 s (8 k-points, 1,160 bands, 260 eV screening cutoff) on 4 vCPUs (AMD EPYC), summing to 2.3 min.", "r²SCAN single point with band energies (6 atoms, 72 k-points, bands at 24 k-points): 6 s on 4 vCPUs (AMD EPYC).", "r²SCAN+SOC single point with band energies (6 atoms, 72 k-points, with a search for the band edges over many further k-points): 6 s on 16 vCPUs (AMD EPYC).", "Together these used 11 vCPU-minutes."]}}